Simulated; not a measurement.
{"formula": "CoNi14Rh", "space_group": "Amm2", "property": "magnetocrystalline anisotropy and orbital moments", "method": {"name": "r²SCAN with spin–orbit coupling, in the projected form, by second variation, summed by tetrahedra, without the spins' canting", "program": "dft", "known_error": "On 20 ferromagnetic metals in our tests, given their measured structures and orders, it had the measured easy direction for 16 and the anisotropy constant within a factor of two for 10, but another order can reverse its sign. r²SCAN has no unique form for spins that can tilt. On 60 random magnets with small cells, in the DFT code but with smearing, older PAW data and coarser k-meshes, the spin–orbit part in its multicollinear form, which we trust less, differed from the projected form's by a median of 21%, and had the other sign for 6."}, "notes": ["The anisotropy field is 2K/M, the magnetic hardness is √(K/μ₀M²), and the bound on the energy product is for a coercivity as large as that field.", "The anisotropy is for 0 K, and includes the dipolar energy. We haven't tested the orbital moments against measurements.", "An element's sites are numbered as they come in the structure.", "The remaining notes are on the crystal's structure and ground state.", "r²SCAN puts the magnetic metals Cr, Fe and Co too low in energy beside many of their compounds, so one that has been made can seem unstable, most of all where that element is among its competing phases.", "r²SCAN can give a metal moments that are too large, or that the real one lacks, and can choose the wrong order."], "caution": "The crystal's structure or ground state is in some doubt; see the notes after the results.", "structure": {"cell": {"a": 8.115, "b": 4.954, "c": 8.614}, "sites": [["Co", "2a", 0, 0, 0], ["Ni", "2b", 0.5, 0, 0.1678], ["Ni", "2b", 0.5, 0, 0.6688], ["Ni", "4c", 0.249, 0, 0.8343], ["Ni", "4c", 0.2539, 0, 0.3326], ["Ni", "4d", 0, 0.2488, 0.2481], ["Ni", "4e", 0.5, 0.2495, 0.9175], ["Ni", "8f", 0.2529, 0.247, 0.0843], ["Rh", "2a", 0, 0, 0.4983]], "relaxed_in": "r²SCAN", "starting_structure": "a calculated one from the Alexandria database"}, "values": {"anisotropy_constant_MJ_per_m3": 0.38, "anisotropy_energy_meV_per_magnetic_atom": 0.027, "easy_axis": "c", "hard_axis": "b", "direction_is_clear_of_the_k_point_error": true, "anisotropy_field_T": 1.1, "magnetic_hardness_parameter": 0.77, "bound_on_the_energy_product_kJ_per_m3": 160, "spin_magnetisation_T": 0.9, "orbital_moments_μB": {"spins along c": {"Co": 0.084, "Ni1": 0.048, "Ni2": 0.057, "Ni3": 0.059, "Ni4": 0.055, "Ni5": 0.053, "Ni6": 0.051, "Ni7": 0.053, "Rh": 0.049}, "spins along a": {"Co": 0.086, "Ni1": 0.049, "Ni2": 0.054, "Ni3": 0.057, "Ni4": 0.056, "Ni5": 0.045, "Ni6": 0.055, "Ni7": 0.051, "Rh": 0.049}}}, "ground_state": {"method": "r²SCAN", "program": "dft", "energy_above_hull_meV_per_atom": 23, "magnetic_order": "ferromagnetic"}, "notes_on_the_results": {"notes": ["Spin–orbit coupling is added to the collinear state by second variation. In r²SCAN the spin moments within atomic spheres are Co 2.06, Ni1 0.78, Ni2 0.81, Ni3 0.88, Ni4 0.84, Ni5 0.80, Ni6 0.85, Ni7 0.83, Rh 0.78 μB. The magnetic atoms are taken to be those of Co, Ni1, Ni2, Ni3, Ni4, Ni5, Ni6 and Ni7.", "The easiest direction is c. Spins along a cost 0.0271 meV per magnetic atom more, and along b, the hardest, 0.0383. The barrier between the first two is K = 0.376 MJ/m³, to within about 0.047 from the k-points and how they are summed.", "In meV per magnetic atom, the energy along a less that along c is made of +0.0223 from spin–orbit coupling in second variation with smearing, +0.0047 from removing the smearing and +0.0001 from the dipolar fields between the atoms (without a sample's shape). Half the change in each element's spin–orbit energy is Co +0.0024, Ni +0.0155, Rh +0.0042. That splits what two elements cause together equally between them, and would add up to the first part if second order were exact.", "Orbital moments are means over a site's atoms, projected on orthogonalised (Löwdin) atomic orbitals, in second variation, and positive where parallel to the atom's spin.", "The dipolar part is summed over the spin density of the run without spin–orbit coupling. It leaves out each atom's field on itself, taking an atom to be all the points that lie nearest to it.", "In its projected form, r²SCAN sees the spin density only along the direction that is being tested, so a tilt of the spins away from that direction has no exchange field. Symmetry lets the spins cant when they lie along some of these directions. The projected form leaves out the energy of that canting, which can exceed the whole anisotropy, and reverse its sign.", "The finest k-mesh has 6,912 points. The directions' energies are summed on it by tetrahedra, which have no smearing but converge more slowly with the k-mesh. The density, the spin and orbital moments and the elements' shares have a Gaussian smearing of 0.1 eV. The PAW data and the cutoff, of 561 eV, are the defaults of the DFT code.", "The remaining notes are on the crystal's structure and ground state.", "The ground state leaves out spin–orbit coupling, which is strong on Rh, and can change or remove the moments, and with them the order and any gap."]}, "run_times": {"this_property": ["r²SCAN single point (16 atoms, 256 k-points, spin-polarised): 84 s on 8 vCPUs (Intel Xeon).", "NumPy and SciPy, dipolar sum over the spin density: 7 s on 8 vCPUs (Intel Xeon).", "r²SCAN single point with force-theorem magnetic anisotropy, continued from the converged state, 2 runs (16 atoms, 256 k-points, spin-polarised): 13 min (2,048-point k-mesh for the non-self-consistent bands) and 41 min (6,912-point k-mesh for the non-self-consistent bands) on 8 vCPUs (Intel Xeon).", "Together these used 7.5 vCPU-hours."]}}